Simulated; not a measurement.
{"property": "cleavage", "host": "NbC", "host_structure": "rock-salt", "plane": "(2 1 1)", "series": ["The cleavage of rock-salt NbC", "The cleavage of rock-salt crystals on (2 1 1)"], "definition": "The work of separation is the energy to part the crystal at a cut, per unit area, and so is the sum of the two new faces' energies. The rigid one moves the two sides apart with no atom relaxed, and the traction is its slope with the opening. The cut is the one with the lowest relaxed work that was found in the plane's own cell, and the lowest work also counts any wider cell that was searched. Griffith's toughness is the stress intensity at which a sharp mode-I crack on this plane releases the lowest work, by anisotropic elasticity in plane strain. It is given as a range over the directions of the crack's front. It leaves out lattice trapping and plastic flow, so a ductile metal's real toughness is far higher. The z axis is the plane's normal, so a slab's upper face is (2 1 1).", "method": "r²SCAN in VASP 6.6.1 (a patched build), on 34 atoms that are 15.6 Å thick, in a cell of 3.17 × 7.76 Å, with about 12.5 Å of vacuum once they're apart. The learned potential PET-MAD ranked 2 cuts of the plane's own cell, and searched the lowest for other forms, in 92 relaxations from shakes and bursts of heat. No wider cell was searched. r²SCAN then relaxed the starts that are listed, and every value and structure here is DFT's. No atom was added or removed, and a reconstruction of a longer period would be missed. Proposed forms in which a layer peels off were left out, since in a metastable crystal they begin another phase. So were clean faces on which the search's heat or hard shakes had put an atom on another element's site, or sunk one metal below another, which takes diffusion. The slab's middle, with 8 of its atoms, was held as in the crystal. The rest was relaxed on 32 k-points, and the energy is on 90 k-points, with Methfessel–Paxton smearing of 0.2 eV and, where its faces differ, a dipole correction. A relaxation had that only if the slab has a gap and its two vacuum levels differ by over 1 eV. The closed cell has the same points in the plane, and its cut was opened by lengthening its third vector, with fewer points along that as it opens, which can move the curve's tail by up to 3% of the work. All values are from plane waves to 600 eV and the PAW datasets Nb_sv_GW and C_GW_new. Stresses were corrected for the basis's Pulay stress. Moments, parallel on each face, were tried on any d elements among the atoms that lose bonds, and then also on any C or N that loses about three or more. A magnetic state is given if it's over 4 meV lower, so where moments are just setting in, a traction can be too high by a few per cent of the peak. PBEsol, RPBE and r²SCAN+rVV10 repeated the key energies, and the traction at r²SCAN's peak, as single points on its structures, strained to their own lattices, but for r²SCAN+rVV10, which is on r²SCAN's. The other functionals had the starting moments of r²SCAN's magnetic states, and tried no others. Bader's charges are from critic2. Neighbours are listed out to 2.73 Å, or to 1.22 times the nearest one's distance if that is more, and gaps are those on the k-mesh. There is no spin–orbit coupling, zero-point motion or temperature.", "known_errors": "The main method missed its check against published measurements, most of them taken from abstracts or at second hand: Griffith's toughness was off by 64% (1.3 MPa√m) at the median of 12 measured planes of metallic crystals, and too low in 9, as plastic flow adds to the real one, and the order was right in 60% of the pairs whose measurements differ by over 30%. The plane of lowest toughness was one that is seen to cleave most readily in 36 of 47 crystals. In a sample of planes, a finer k-mesh or a thicker slab moved the work by under 1%, but by 3% where a face reconstructs deeply. Single points in a second code, our DFT code, on the same structures gave most works within 2%, and all within about 4%. With dispersion a slab still attracts its images: twice the vacuum raised such functionals' works by up to 0.013 J/m², which is 3% of a layered crystal's. A harder search of the wider cells was then added wherever a wider form competes, except in metallic elements, but such a plane may have a still lower one. The traction is that of the cut of the lowest rigid work, and on the learned potential another cut's peak is over 10% lower in 4% of planes.", "doubts": ["Some of these results are doubtful; see the notes after them."], "rigid_work_of_separation_J_per_m2": {"r2SCAN": 8.34, "PBEsol": 8.66, "RPBE": 7.33, "r2SCAN+rVV10": 9.01}, "relaxed_work_of_separation_J_per_m2": {"r2SCAN": 5.75, "PBEsol": 6.07, "RPBE": 4.87, "r2SCAN+rVV10": 6.42}, "agreement_on_the_lowest_work": "The methods span 1.55 J/m², or 27% of their mean size.", "peak_traction_GPa": {"r2SCAN": 53.6, "PBEsol": 55.9, "RPBE": 49.0, "r2SCAN+rVV10": 55.2}, "agreement_on_the_traction": "The methods span 6.9 GPa, or 13% of their mean size.", "opening_at_the_peak_r2SCAN_ang": 0.6, "Griffith_toughness_r2SCAN_MPa_sqrt_m": [1.75, 1.78], "stiffness_along_the_normal_r2SCAN_GPa": 583, "cut": {"bonds_broken_in_the_cell": "8 Nb–C of 2.24 Å", "outermost_atoms": "1 C on the upper face and 1 Nb on the lower", "shape": "it shares one atomic plane's atoms between the sides", "bonds_broken_per_nm2": 32.5, "rigid_work_per_broken_bond_r2SCAN_eV": 1.6}, "perfect_crystal_r2SCAN": {"space_group": "Fm-3m (225)", "conventional_cell_to_which_the_indices_refer": {"a_ang": 4.482}, "atoms": [{"element": "Nb", "neighbours_ang": "6 C at 2.241", "bader_charge_e": 1.82}, {"element": "C", "neighbours_ang": "6 Nb at 2.241", "bader_charge_e": -1.82}]}, "rigid_opening_r2SCAN": {"columns": ["opening_ang", "energy_J_per_m2", "traction_GPa", "largest_moment_muB"], "rows": ["0 | 0.0 | -0.03 | –", "0.15 | 0.213 | 26.5 | –", "0.3 | 0.744 | 42.7 | –", "0.45 | 1.455 | 51.0 | –", "0.6 | 2.245 | 53.6 | –", "0.8 | 3.303 | 51.4 | –", "1.05 | 4.501 | 44.0 | –", "1.4 | 5.817 | 31.2 | –", "1.9 | 6.988 | 17.0 | –", "2.6 | 7.787 | 7.14 | –", "3.6 | 8.177 | 1.86 | 0.28", "apart | 8.344 | – | 0.36"]}, "starts_on_the_coarser_mesh_r2SCAN": [{"start": "the rigid cut", "cut": {"bonds_broken_in_the_cell": "8 Nb–C of 2.24 Å", "outermost_atoms": "1 Nb + 1 C on both faces", "gap_between_its_atomic_planes_ang": 0.91}, "work_J_per_m2": 6.49}, {"start": "the rigid cut", "work_J_per_m2": 6.76}, {"start": "the potential's lowest", "cut": {"bonds_broken_in_the_cell": "8 Nb–C of 2.24 Å", "outermost_atoms": "1 Nb + 1 C on both faces", "gap_between_its_atomic_planes_ang": 0.91}, "work_J_per_m2": 6.03}, {"start": "the potential's lowest", "work_J_per_m2": 5.75, "ended": "as the one given"}, {"start": "a shake of the best", "work_J_per_m2": 5.75}], "relaxed_slab_r2SCAN": {"work_function_eV": {"upper_face": 4.81, "lower_face": 3.94}, "outermost_atoms_of_the_upper_face": [{"element": "C", "depth_ang": 0.0, "moved_outwards_ang": -0.36, "moved_sideways_ang": 1.91, "neighbours_ang": "1 C at 1.327, 1 Nb at 2.286, 2 Nb at 2.317, 1 C at 2.706", "bader_charge_e": -0.89}, {"element": "C", "depth_ang": 0.45, "moved_outwards_ang": 0.1, "moved_sideways_ang": 0.28, "neighbours_ang": "1 C at 1.327, 2 Nb at 2.247, 1 Nb at 2.317", "bader_charge_e": -0.69}, {"element": "Nb", "depth_ang": 0.71, "moved_outwards_ang": -0.16, "moved_sideways_ang": 0.18, "neighbours_ang": "1 C at 2.063, 2 C at 2.135, 1 C at 2.286", "bader_charge_e": 1.55}, {"element": "C", "depth_ang": 1.29, "moved_outwards_ang": 0.18, "moved_sideways_ang": 0.17, "neighbours_ang": "2 Nb at 2.135, 3 Nb at 2.326", "bader_charge_e": -1.68}, {"element": "Nb", "depth_ang": 1.68, "moved_outwards_ang": -0.21, "moved_sideways_ang": 0.01, "neighbours_ang": "1 C at 2.085, 2 C at 2.215, 2 C at 2.247, 2 C at 2.317", "bader_charge_e": 1.7}], "outermost_atoms_of_the_lower_face": [{"element": "Nb", "depth_ang": 0.0, "moved_outwards_ang": -0.2, "moved_sideways_ang": 0.04, "neighbours_ang": "2 C at 2.095, 1 C at 2.109", "bader_charge_e": 1.15}, {"element": "C", "depth_ang": 0.61, "moved_outwards_ang": 0.11, "moved_sideways_ang": 0.02, "neighbours_ang": "2 Nb at 2.095, 2 Nb at 2.265, 1 Nb at 2.361", "bader_charge_e": -1.7}, {"element": "Nb", "depth_ang": 0.85, "moved_outwards_ang": -0.14, "moved_sideways_ang": 0.02, "neighbours_ang": "1 C at 2.096, 2 C at 2.135", "bader_charge_e": 1.03}, {"element": "C", "depth_ang": 1.59, "moved_outwards_ang": 0.04, "moved_sideways_ang": 0.04, "neighbours_ang": "1 Nb at 2.109, 2 Nb at 2.135, 1 Nb at 2.233, 2 Nb at 2.257", "bader_charge_e": -1.87}, {"element": "Nb", "depth_ang": 1.67, "moved_outwards_ang": -0.04, "moved_sideways_ang": 0.1, "neighbours_ang": "1 C at 2.137, 4 C at 2.262", "bader_charge_e": 1.54}], "structure": {"cell_ang": [[3.169, 0.0, 0.0], [0.0, 7.763, 0.0], [0.0, 0.0, 28.1]], "atoms_ang": ["Nb 3.168 -5.136 6.453", "C -1.586 3.854 7.063", "Nb 4.753 -7.741 7.307", "C -0.001 1.246 8.047", "Nb 6.338 -10.453 8.127", "C 1.584 -1.298 8.936", "Nb 7.922 -12.999 9.017", "C 3.168 -3.884 9.898", "Nb 9.507 -15.548 9.886", "C 4.753 -6.486 10.828", "Nb 11.092 -18.094 10.793", "C 6.338 -9.068 11.734", "Nb 12.676 -20.694 11.789", "C 7.922 -11.645 12.654", "Nb 14.261 -23.290 12.654", "C 9.507 -14.233 13.569", "Nb 15.846 -25.878 13.569", "C 11.092 -16.820 14.484", "Nb 17.430 -28.465 14.484", "C 12.676 -19.408 15.399", "Nb 19.015 -31.053 15.399", "C 14.261 -22.004 16.326", "Nb 20.600 -33.655 16.416", "C 15.846 -24.624 17.274", "Nb 22.184 -36.257 17.200", "C 17.430 -27.138 18.171", "Nb 23.769 -38.863 18.104", "C 19.015 -29.803 18.975", "Nb 25.354 -41.412 19.288", "C 20.600 -32.182 20.158", "Nb 26.938 -44.001 19.771", "C 22.184 -35.216 20.994", "Nb 28.523 -46.400 20.739", "C 22.184 -36.463 21.446"]}}, "notes_on_the_results": {"doubts": ["From either of two starts, a single point for PBEsol's value kept under half the moments of the state that it repeats, so it may be another magnetic state's.", "From either of two starts, a single point for RPBE's value kept under half the moments of the state that it repeats, so it may be another magnetic state's.", "The clean slab's relaxation reaches its held middle, whose bonds changed by up to 4.1% and whose forces reach 0.8 eV/Å. So a thicker slab may give a lower work.", "r²SCAN gave the host's atoms at the faces moments of up to 0.36 μB, though the crystal isn't a magnet. It tends to overstate metals' magnetism.", "Even in the plane's own cell, the clean faces are a reconstruction that the search found, and which may need heat to form. Relaxed as they were cut, their work without spin is 0.73 J/m², or 13%, higher."]}, "run_times": ["r²SCAN relaxation of the crystal, in VASP (2 atoms): 243 s on 16 vCPUs (AMD EPYC).", "a search of cuts and their faces on the learned potential PET-MAD (34 atoms): 353 s on 16 vCPUs (AMD EPYC).", "r²SCAN relaxation of a slab, in VASP, 4 runs (34 atoms): 2,440 to 3,347 s each on 32 vCPUs (AMD EPYC, Intel Xeon).", "r²SCAN trial of moments, in VASP, 2 runs (34 atoms): 2,345 to 4,583 s each on 32 vCPUs (AMD EPYC, Intel Xeon).", "r²SCAN relaxation of a slab, from a shake, in VASP (34 atoms): 3,803 s on 32 vCPUs (AMD EPYC).", "r²SCAN single point of a slab, in VASP, 5 runs (34 atoms): 706 to 6,700 s each on 32 vCPUs (AMD EPYC).", "r²SCAN single point of the closed cell, in VASP (34 atoms): 1,406 s on 32 vCPUs (AMD EPYC).", "r²SCAN single point of a partly opened cut, in VASP, 10 runs (34 atoms): 1,200 to 5,996 s each on 32 vCPUs (AMD EPYC, Intel Xeon).", "PBEsol relaxation of the crystal, in VASP (2 atoms): 25 s on 16 vCPUs (AMD EPYC).", "PBEsol single point of the closed cell, in VASP (34 atoms): 639 s on 32 vCPUs (AMD EPYC).", "PBEsol single point of a slab, in VASP, 3 runs (34 atoms): 1,909 to 4,975 s each on 32 vCPUs (AMD EPYC, Intel Xeon).", "PBEsol single point of a partly opened cut, in VASP (34 atoms): 1,184 s on 32 vCPUs (AMD EPYC).", "RPBE relaxation of the crystal, in VASP (2 atoms): 37 s on 16 vCPUs (AMD EPYC).", "RPBE single point of the closed cell, in VASP (34 atoms): 995 s on 32 vCPUs (AMD EPYC).", "RPBE single point of a slab, in VASP, 3 runs (34 atoms): 1,609 to 3,639 s each on 32 vCPUs (AMD EPYC).", "RPBE single point of a partly opened cut, in VASP (34 atoms): 940 s on 32 vCPUs (Intel Xeon).", "r²SCAN+rVV10 single point of the closed cell, in VASP (34 atoms): 1,287 s on 32 vCPUs (AMD EPYC).", "r²SCAN+rVV10 single point of a slab, in VASP, 2 runs (34 atoms): 2,644 to 6,982 s each on 32 vCPUs (AMD EPYC, Intel Xeon).", "r²SCAN+rVV10 single point of a partly opened cut, in VASP (34 atoms): 1,499 s on 32 vCPUs (AMD EPYC).", "r²SCAN phonons and stiffness of the unstrained crystal, in VASP (32 atoms): 1,512 s on 32 vCPUs (AMD EPYC)."]}